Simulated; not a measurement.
{"formula": "KAcSnO4", "space_group": "I4mm", "property": "electric field gradients and quadrupole couplings", "method": {"name": "r²SCAN", "program": "dft", "known_error": "In our tests on 74 crystals, 83 quadrupole couplings of various elements lay typically 10% from the measured ones, and within 25% four times in five, though small ones can be far off."}, "notes": ["The gradients are for atoms at rest. Vzz is the tensor's principal value of largest size. A coupling is the size of eQVzz/h, for the isotope's tabulated quadrupole moment Q (Stone, IAEA, INDC(NDS)-0833, 2021). A site's number counts its element's sites in the structure's order.", "Spin–orbit coupling is left out, which can move the gradients at and beside Sn. In our tests it moved some heavy elements' by next to nothing, and Bi's in Bi₂Se₃ by over half.", "We haven't compared a gradient at Ac with measurement, so the known error doesn't cover it.", "The remaining notes are on the crystal's structure and ground state.", "The gap in r²SCAN is typically 20 to 30% too narrow, by our tests."], "values": {"sites": {"K": {"Vzz_1e21_V_per_m2": -0.87, "asymmetry": 0.0, "Vzz_axis": "along c (towards a neighbouring O)", "isotope": "39K", "quadrupole_coupling_size_MHz": 1.27, "highest_NQR_line_MHz": 0.637}, "Ac": {"Vzz_1e21_V_per_m2": -28.9, "asymmetry": 0.0}, "Sn": {"Vzz_1e21_V_per_m2": -8.16, "asymmetry": 0.0}, "O1": {"Vzz_1e21_V_per_m2": 6.91, "asymmetry": 0.0, "isotope": "17O", "quadrupole_coupling_size_MHz": 4.27, "highest_NQR_line_MHz": 1.28}, "O2": {"Vzz_1e21_V_per_m2": 2.74, "asymmetry": 0.0, "isotope": "17O", "quadrupole_coupling_size_MHz": 1.7, "highest_NQR_line_MHz": 0.509}, "O3": {"Vzz_1e21_V_per_m2": 7.84, "asymmetry": 0.02, "isotope": "17O", "quadrupole_coupling_size_MHz": 4.85, "highest_NQR_line_MHz": 1.46}}}, "structure": {"cell": {"a": 4.083, "c": 12.929}, "sites": [["K", "2a", 0, 0, 0], ["Ac", "2a", 0, 0, 0.2944], ["Sn", "2a", 0, 0, 0.6368], ["O", "2a", 0, 0, 0.481], ["O", "2a", 0, 0, 0.8015], ["O", "4b", 0, 0.5, 0.1583]], "relaxed_in": "r²SCAN", "starting_structure": "a calculated one from the Alexandria database"}, "ground_state": {"method": "r²SCAN", "program": "dft", "energy_above_hull_meV_per_atom": 1, "magnetic_order": "none"}, "run_times": {"this_property": ["r²SCAN single point with electric field gradients (7 atoms, 400 k-points): 19 s on 4 vCPUs (Intel Xeon)."]}}